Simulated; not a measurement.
{"formula": "SrMgZn", "space_group": "P-62m", "property": "relaxed structure and formation energy", "method": {"name": "r²SCAN", "program": "dft", "known_error": "On alloys and other crystals with few anions or none in our tests, it missed measured formation enthalpies by 0.05 eV per atom and volumes by 1.5% on average. Its competing phases and elements may have used any of our builds. Put on one zero, their energies agreed within 0.13 meV per atom in nine of ten, but about one magnetic run in fifty ended in another state."}, "notes": ["A learned potential took the relaxation's first steps, and DFT finished it. No distortion of lower symmetry was looked for, except any that an order of spins or orbitals brings, so the crystal may be unstable against one.", "The hull is built from a list of measured and predicted phases of these elements, in the same method. Most of those were relaxed by a learned potential and then loosely by DFT, which in a few left the potential's cell as it was.", "The states at the Fermi level are averaged over about 0.1 eV.", "A label such as Zn1 counts that element's sites, in the structure's order.", "The formation energy is relative to fcc Sr (ferromagnetic in r²SCAN, unlike the real metal; the moments lower that metal by about 8 meV per Sr atom), hcp Mg and hcp Zn."], "caution": "Some of these results are doubtful; see the notes after them.", "values": {"formation_energy_eV_per_atom": -0.156, "energy_above_hull_meV_per_atom": 23, "cohesive_energy_eV_per_atom": 1.81, "band_gap_eV": 0.0, "states_at_fermi_level_per_eV_per_atom": 0.68, "unenhanced_sommerfeld_coefficient_mJ_per_K2_per_mol_of_atoms": 1.6, "density_g_per_cm3": 3.53, "volume_Å3_per_atom": 27.78, "magnetic_order": "ferromagnetic", "kind_of_order_is_decided_in_this_method": false, "net_moment_μB_per_formula_unit": 0.22, "dimensions_of_bonding": 3, "is_polar": false, "nearest_neighbours_Å": {"Mg–Zn": 2.9, "Sr–Zn": 3.28}, "neighbours": {"Sr": "5 Zn (4 at 3.28 and 1 at 3.36 Å) and 6 Mg (2 at 3.60 and 4 at 3.65 Å)", "Mg": "4 Zn (2 at 2.90 and 2 at 3.18 Å), 2 Mg at 3.28 Å and 6 Sr (2 at 3.60 and 4 at 3.65 Å)", "Zn1": "6 Mg at 2.90 Å and 3 Sr at 3.36 Å", "Zn2": "3 Mg at 3.18 Å and 6 Sr at 3.28 Å"}, "lowest_mixture_of_other_formulas": [{"formula": "SrMg2", "space_group": "P6_3/mmc", "share_of_atoms": 0.5, "formation_energy_eV_per_atom": -0.111, "structure_is_from": "the Materials Project"}, {"formula": "SrZn2", "space_group": "Imma", "share_of_atoms": 0.5, "formation_energy_eV_per_atom": -0.246, "structure_is_from": "the Materials Project"}], "energy_above_that_mixture_meV_per_atom": 23}, "structure": {"cell": {"a": 8.107, "c": 4.393}, "sites": [["Sr", "3f", 0.4139, 0, 0], ["Mg", "3g", 0.7661, 0, 0.5], ["Zn", "1a", 0, 0, 0], ["Zn", "2d", "1/3", "2/3", 0.5]], "relaxed_in": "r²SCAN", "before_relaxation": {"source": "a calculated one from the Alexandria database", "space_group": "P-62m", "cell": {"a": 8.088, "c": 4.479}, "sites": [["Sr", "3f", 0.4123, 0, 0], ["Mg", "3g", 0.7671, 0, 0.5], ["Zn", "1a", 0, 0, 0], ["Zn", "2d", "1/3", "2/3", 0.5]]}}, "notes_on_the_results": {"notes": ["Another structure of this formula, one built by analogy with a form of SrMgPt, in space group P4/nmm, lies 17 meV per atom below the crystal. That structure has a formation energy of −0.173 eV per atom and 28.1 Å³ per atom, and is listed with 6 atoms in its primitive cell. On its own mesh of k-points, that structure's gap is zero in r²SCAN.", "The relaxed crystal is itself among the listed phases, one from Alexandria.", "The magnetic order is undecided, since a rougher run with opposed spins, which are slight within the atomic spheres, ended near or below parallel spins and wasn't followed up. DFT often gives a metal weak moments that the real one lacks, so this one's may not be real."]}, "run_times": {"relaxation_and_ground_state": ["The learned potential PET-MAD, first guess at the structure, which DFT may not use (9 atoms): 10 s on 4 vCPUs (AMD EPYC).", "r²SCAN single point, 7 runs (9 atoms): from 11 s (200 k-points, light settings) to 43 s (200 k-points, spin-polarised, light settings) on 4 vCPUs (AMD EPYC), summing to 2.9 min.", "r²SCAN single point, 4 runs (spin-polarised): from 11 s (18 atoms, 100 k-points, light settings) to 23 s (18 atoms, 144 k-points, light settings) on 16 vCPUs (AMD EPYC), summing to 76 s.", "r²SCAN relaxation, 3 runs (9 atoms): from 15 s (539 k-points, 8 steps) to 50 s (539 k-points, spin-polarised, 9 steps) on 16 vCPUs (AMD EPYC), summing to 83 s.", "r²SCAN single point with band energies (9 atoms, 539 k-points, bands at 98 k-points, spin-polarised): 31 s on 16 vCPUs (AMD EPYC).", "Together these used 63 vCPU-minutes."]}}